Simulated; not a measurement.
{"formula": "Ag2CdCl6", "space_group": "P2_1/c", "property": "relaxed structure and formation energy", "method": {"name": "r²SCAN+rVV10", "program": "dft", "known_error": "On compounds with a large volume per atom in our tests, it missed measured formation enthalpies by 0.06 eV per atom and volumes by 1.7% on average. Its competing phases and elements may have used any of our builds. Put on one zero, their energies agreed within 0.13 meV per atom in nine of ten, but about one magnetic run in fifty ended in another state."}, "notes": ["A learned potential took the relaxation's first steps, and DFT finished it. No distortion of lower symmetry was looked for, except any that an order of spins or orbitals brings, so the crystal may be unstable against one.", "The hull is built from a list of measured and predicted phases of these elements, in the same method. Most of those were relaxed by a learned potential and then loosely by DFT, which in a few left the potential's cell as it was.", "In our tests the cohesive energies of 22 transition metals missed by 0.4 eV per atom on average, and a compound carries its elements' errors in proportion.", "A label such as Cl1 counts that element's sites, in the structure's order.", "The formation energy is relative to fcc Ag, hcp Cd and Cl₂ molecules.", "Our list of phases has no other structure of this formula, so none was compared.", "Its gap is called direct or indirect in the zone of the magnetic cell, which is twice as large as the crystal's primitive cell and folds its bands.", "r²SCAN+rVV10 can choose the wrong magnetic order, or give one to a crystal that really has none."], "caution": "Some of these results are doubtful; see the notes after them.", "structure": {"cell": {"a": 6.473, "b": 5.858, "c": 12.566, "beta": 115.44}, "sites": [["Ag", "4e", 0.33, 0.0026, 0.8272], ["Cd", "2a", 0, 0, 0], ["Cl", "4e", 0.0351, 0.251, 0.3408], ["Cl", "4e", 0.3128, 0.7447, 0.4834], ["Cl", "4e", 0.3613, 0.2431, 0.1766]], "relaxed_in": "r²SCAN+rVV10", "before_relaxation": {"source": "a calculated one from the Alexandria database", "space_group": "P2_1/c", "cell": {"a": 6.624, "b": 6.192, "c": 12.7, "beta": 113.25}, "sites": [["Ag", "4e", 0.3305, 0.0275, 0.8258], ["Cd", "2a", 0, 0, 0], ["Cl", "4e", 0.044, 0.2459, 0.3485], ["Cl", "4e", 0.2999, 0.7259, 0.4713], ["Cl", "4e", 0.3765, 0.2066, 0.1898]]}}, "values": {"formation_energy_eV_per_atom": -0.836, "energy_above_hull_meV_per_atom": 24, "cohesive_energy_eV_per_atom": 2.56, "band_gap_eV": 0.32, "gap_is_direct": true, "least_direct_gap_eV": 0.32, "density_g_per_cm3": 4.18, "volume_Å3_per_atom": 23.9, "magnetic_order": "antiferromagnetic", "kind_of_order_is_decided_in_this_method": true, "net_moment_μB_per_formula_unit": 0.0, "dimensions_of_bonding": 3, "is_polar": false, "nearest_neighbours_Å": {"Ag–Cl": 2.46, "Cd–Cl": 2.56}, "neighbours": {"Ag": "6 Cl (4 at 2.46 to 2.48 and 2 at 2.82 to 2.88 Å) [AgCl₆ octahedron, uneven bonds, angles 86 to 96°]", "Cd": "6 Cl (4 at 2.56 and 2 at 2.82 Å) [CdCl₆ octahedron, uneven bonds, angles 85 to 95°]", "Cl1": "2 Ag at 2.46 and 2.82 Å and 1 Cd at 2.56 Å", "Cl2": "2 Ag at 2.48 and 2.88 Å and 1 Cd at 2.56 Å", "Cl3": "2 Ag at 2.48 Å (134° apart) and 1 Cd at 2.82 Å"}, "shortest_distances_of_other_pairs_Å": {"Ag–Cd": 3.64, "Ag–Ag": 3.94}, "lowest_mixture_of_other_formulas": [{"formula": "Ag3Cl5", "space_group": "C2/m", "share_of_atoms": 0.593, "formation_energy_eV_per_atom": -0.621, "structure_is_by_analogy": true}, {"formula": "CdCl2", "space_group": "R-3m", "share_of_atoms": 0.333, "formation_energy_eV_per_atom": -1.429, "structure_is_from": "the Materials Project"}, {"formula": "Cl2", "space_group": "Cmce", "share_of_atoms": 0.074, "formation_energy_eV_per_atom": -0.207, "structure_is_from": "the Materials Project"}], "energy_above_that_mixture_meV_per_atom": 24}, "notes_on_the_results": {"notes": ["Through its 6 Cl, Ag shares edges with 1 Ag and 2 Cd, and corners with 4 Ag (Ag–Cl–Ag 133 to 134°) and 2 Cd. Through its 6 Cl, Cd shares edges with 4 Ag, and corners with 4 Ag.", "In r²SCAN+rVV10, a gap as narrow as this crystal's is often half the real one, or less."]}, "run_times": {"relaxation_and_ground_state": ["The learned potential PET-MAD, first guess at the structure, which DFT may not use (18 atoms): 22 s on 4 vCPUs (AMD EPYC).", "r²SCAN+rVV10 single point, 19 runs: from 7 s (18 atoms, 60 k-points, light settings) to 70 s (36 atoms, 112 k-points, spin-polarised) on 16 vCPUs (Intel Xeon), summing to 9.3 min.", "r²SCAN+rVV10 relaxation, 2 runs: 26 s (18 atoms, 90 k-points, 7 steps) and 1.9 min (36 atoms, 32 k-points, spin-polarised, 6 steps) on 16 vCPUs (Intel Xeon).", "r²SCAN+rVV10 single point with band energies, 3 runs (36 atoms, 112 k-points, spin-polarised): from 2.9 min (bands at 9 k-points) to 4.4 min (bands at 70 k-points) on 16 vCPUs (Intel Xeon), summing to 10 min.", "Together these used 5.9 vCPU-hours."]}}